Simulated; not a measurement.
{"formula": "MgMo3S4", "space_group": "P-1", "property": "point defect", "of": {"defect": "O on S's site", "site": ["S", "2i", 0.402, 0.2061, 0.1441]}, "method": {"name": "HSE06 supercell at one k-point, with the atoms held where r²SCAN left them after a search in PBEsol, and corrected for its size", "program": "VASP 6.6.1, with our DFT code for the band gap and the permittivities, and pydefect 0.10.1 for the correction"}, "notes": ["An electron that might trap itself beside it wasn't sought. Only the nearest neighbours are listed, so longer bonds may be left out.", "The remaining notes are on the crystal's structure and ground state.", "The gap in r²SCAN is typically 20 to 30% too narrow, by our tests."], "caution": "Some of these results are doubtful; see the notes after them.", "structure": {"cell": {"a": 6.691, "b": 6.627, "c": 6.571, "alpha": 98.09, "beta": 90.94, "gamma": 100.07}, "sites": [["Mg", "2i", 0.1026, 0.291, -0.0169], ["Mo", "2i", 0.2359, 0.0313, 0.4164], ["Mo", "2i", 0.3962, 0.7282, 0.5411], ["Mo", "2i", 0.4562, 0.0957, 0.7694], ["S", "2i", 0.1128, 0.8767, 0.7312], ["S", "2i", 0.2101, 0.673, 0.2027], ["S", "2i", 0.2894, 0.3616, 0.636], ["S", "2i", 0.402, 0.2061, 0.1441]], "relaxed_in": "r²SCAN", "starting_structure": "a calculated one from the Materials Project"}, "values": {"host_band_gap_eV": 1.89, "stable_charges": null, "transition_levels": [{"charges": "0/-1", "above_valence_band_eV": null, "below_conduction_band_eV": null}]}, "ground_state": {"method": "r²SCAN", "program": "our DFT code", "energy_above_hull_meV_per_atom": 0, "magnetic_order": "none"}, "notes_on_the_results": {"notes": ["Charges from +2 to −2 were calculated, in a supercell of 48 atoms whose images lie 9.5 Å apart. There, at one mean-value k-point, away from Γ, VASP relaxed 18 defect structures with PBEsol, and then, with r²SCAN, the best at each charge that the defect held. A relaxation stops, often at its first step in the second functional, once it is predicted to gain under 4 meV more in the first or 8 meV in the second, and that gain is counted. One that runs out of steps may have up to 50 meV left. The size correction (after Kumagai and Oba) uses a static permittivity of 15 to 26 by axis. Of three sites it is on the one that is lowest at a charge of 0, by 0.20 and 0.39 eV in PBEsol. Its other charges were started only there, and on another site its levels may differ. Of the four sites that S has, only three were calculated.", "VASP then ran HSE06 on two of the defect's structures and on the perfect cell, with the atoms held. Those are the states that were stable in r²SCAN or might become so, and the hybrid hasn't tested any other charge. The valence-band top is the perfect cell's highest level, moved by r²SCAN's step from its k-point to the true top, and the gap of 1.9 eV is HSE06's by our DFT code.", "A carrier is widely spread in the hybrid. In so small a cell its exchange with itself and the size correction then make its level too deep, so that isn't settled.", "As the Fermi level rises through the gap, the defect's charge seems to go from 0 to −1. (0/−1) isn't settled, and came out 1.87 eV above the valence-band top and 0.02 eV below the conduction-band bottom. No positive state was found to be stable in the gap.", "Counting from the valence-band top, the study from r²SCAN's energies, in the same gap, has no level in the gap.", "At a charge of 0, it has 1 Mg at 2.04 Å and 4 Mo at 2.21 to 2.53 Å, where S had 4 Mo at 2.40 to 2.52 Å and 1 Mg at 2.44 Å, and lies 0.3 Å off the site. At a charge of −1, with one unpaired electron and 62% of the atoms' spin on one Mo, it has 1 Mg at 2.01 Å and 4 Mo at 2.17 to 2.68 Å, where S had 4 Mo at 2.40 to 2.52 Å and 1 Mg at 2.44 Å, and lies 0.3 Å off the site.", "At a charge of −1 a carrier has a wide orbital, which in so small a cell gains up to 0.15 eV too much by exchange with itself, so it may be bound that much less.", "The remaining notes are on the crystal's structure and ground state.", "The crystal's relaxation moved far from the starting structure."], "on_the_method": {"known_error": "This sort of defect wasn't checked systematically, but donors' levels deeper than 0.1 eV were 0.3 eV from measured ones on average, and anion vacancies' 0.5 eV."}}, "run_times": {"this_property": ["Our DFT code, r²SCAN single point (16 atoms, 36 k-points): 9 s on 4 vCPUs (AMD EPYC).", "Our DFT code, HSE06 single point with band energies (16 atoms, 60 k-points, bands at 10 k-points): 6.1 min on 16 vCPUs (Intel Xeon).", "Our DFT code, r²SCAN single point with band energies (16 atoms, 80 k-points, bands at 4 k-points): 5 s on 16 vCPUs (AMD EPYC).", "Our DFT code, r²SCAN DFPT Γ-point phonons, permittivity and Born charges with their ground state (16 atoms, 90 k-points, further k-points of its own for the field's response): 74 s on 16 vCPUs (AMD EPYC).", "pydefect, finite-size charge corrections, 16 runs: 2 to 4 s each on 4 vCPUs (AMD EPYC), summing to 48 s.", "Its runs, timed or not, include those on the perfect crystal, and the semilocal search for the defect's structures."]}}